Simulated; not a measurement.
{"step": "SiCl2F* → SiClF* + Cl*", "face": "PtSi(011)", "about": "Part of a network of reactions for the thermal atomic layer deposition of PtSi on itself. The slab was cut from the crystal at rev-vdW-DF2's lattice (a = 5.657, b = 3.626, c = 5.967 Å), and is 8.2 Å thick, with its lowest 50% of atoms held and Si outermost. In rev-vdW-DF2 it had the lowest surface energy of 37 endings of 9 low-index faces that aren't polar, each in its smallest cell, at chemical potentials midway between those of the film's equilibria with its two neighbouring solids. In rev-vdW-DF2's tests of this slab with Cl, CO and an adatom, a finer k-mesh than the energies' moved an energy of adsorption by up to 0.02 eV (1.4%), and more held layers by 0.11 eV (9.7%), where the percentages are of those energies' mean size.", "method": "Plane-wave PAW DFT in our DFT code. rev-vdW-DF2 made the structures and vibrations, from starts that learned potentials proposed, and r²SCAN+rVV10, optB88-vdW and RPBE are single points on those structures. optB88-vdW is close kin to rev-vdW-DF2, so their agreement shows little, and RPBE has no dispersion, so it binds large fragments too weakly. A star marks what is adsorbed. Each fragment is alone in its cell on a clean face, where a film that grows is crowded and rough. Energies are electronic, with no zero-point energy unless they say so. The slab is Pt48Si48, with its lowest 48 atoms held, in a cell of 1.58 nm² by 25 Å, with a dipole correction. Its k-mesh is 2×2 shifted for structures and 2×2 shifted for energies, which are extrapolated from a Gaussian smearing of 0.2 eV. Each energy had a search for lower electronic states. rev-vdW-DF2's also tested for a magnet, and the other methods have spin only where it found one. Wavenumbers are with the slab held still, so by the reduced mass the stretch of a bond to one of its atoms is too low, by up to about half where that atom is much the lighter. Reactants and products are each at their lowest found, and apart, from runs that aren't among those timed here. Atoms count as bonded within 1.22 times the sum of their covalent radii plus 0.1 Å, and hollows of different stacking aren't told apart.", "search": "The learned potential PET-MAD began 18 scans and 40 guesses with the bonds half made, and refined the lowest, which it also tried at 24 other places. Another learned potential climbed from 32 copies of the lowest tops. DFT tried 3 of the lowest paths, and a lower one may exist. Moves between sites and conformers are taken to be faster than the step. One calculator jumped between all these structures, which is the likely cause of any warning on its trajectory's energy.", "known_errors": ["Against 15 barriers of small molecules on Ru, Rh, Ir and NiAl, derived from measurements (three are those of functionals that match molecular beams, one of them RPBE), the mean absolute error was 0.41 eV (46% of the mean size) in rev-vdW-DF2, 0.50 (55%) in r²SCAN+rVV10, 0.35 (39%) in optB88-vdW and 0.16 (18%) in RPBE. On average rev-vdW-DF2 put the 7 from the gas 0.56 eV (77%) too low, the 5 splittings on the surface 0.29 eV (31%) too low and the 3 recombinations 0.28 eV (22%) too high. In rev-vdW-DF2, 29 differences between them of over 0.2 eV (0.87 on average) were 58% off, and 86% had the right sign. So rev-vdW-DF2 missed our pass mark (0.2 eV and 25%, with differences under 50% off and 85% right in sign). RPBE met it. Trends between faces are barely tested. No measured case had a halogen, a precursor or a large ligand, or was on Mo or a silicide.", "A random 162 steps were searched again on PET-MAD alone, about three times as hard and from another seed. In rev-vdW-DF2 its top was over 0.1 eV lower (about 14% of a typical barrier) in 24, and that much higher in 11. Only 10 of the lower ones were converged saddles that lead to the products, and those were at most 0.5 eV lower.", "As a test of the program alone, VASP made r²SCAN+rVV10 single points on the same structures for 1099 steps of smaller fragments without spin. Its barriers differed from our DFT code's by a mean 0.004 eV (0.6% of their mean size), and by at most 0.03."], "outcome": "The top is a saddle that was converged on DFT's forces, with a negative curvature along its mode. DFT relaxations from its two sides gave the structures before and after it. Those could stop at 0.05 eV/Å, so either may be a shelf and no true minimum.", "top_above_the_reactants_eV": {"rev-vdW-DF2": 0.34, "r²SCAN+rVV10": 0.43, "optB88-vdW": 0.38, "RPBE": 0.63, "range": "0.29 eV, 65% of their mean size (0.09 eV without RPBE)"}, "reaction_energy_eV": {"rev-vdW-DF2": -0.34, "r²SCAN+rVV10": -0.31, "optB88-vdW": -0.29, "RPBE": -0.18, "range": "0.16 eV, 57% of their mean size (0.05 eV without RPBE)", "signs": "agree"}, "rates": {"about": "By transition-state theory, at kT/h over the highest in free energy of the top and the two sides, with no tunnelling, diffusion or count of equivalent paths. Where two fragments meet, a constant is per site, and is to be multiplied by both coverages. The adsorbate's atoms vibrate harmonically on a rigid slab, with imaginary modes and those under 50 cm⁻¹ raised to that, which understates the entropy of what is loosely bound.", "°C": [200, 300, 400], "forward": {"rev-vdW-DF2_zero_point_change_to_the_top_eV": -0.03, "rev-vdW-DF2_prefactor_over_the_top_at_300_°C_per_s": "2.9e+12", "log10_rate_constant_per_s": {"rev-vdW-DF2": [9.1, 9.7, 10.2], "r²SCAN+rVV10": [8.1, 8.9, 9.5], "optB88-vdW": [8.6, 9.3, 9.8], "RPBE": [6.0, 7.2, 8.0], "range": [3.1, 2.5, 2.2], "range_without_RPBE": [1.0, 0.8, 0.7]}}, "backward": {"rev-vdW-DF2_zero_point_change_to_the_top_eV": -0.01, "rev-vdW-DF2_prefactor_over_the_top_at_300_°C_per_s": "3.4e+12", "log10_rate_constant_per_s": {"rev-vdW-DF2": [5.4, 6.7, 7.6], "r²SCAN+rVV10": [4.8, 6.1, 7.1], "optB88-vdW": [5.5, 6.7, 7.6], "RPBE": [4.0, 5.5, 6.6], "range": [1.5, 1.2, 1.0], "range_without_RPBE": [0.7, 0.6, 0.5]}}}, "in_rev-vdW-DF2": {"apart": {"SiCl2F*": "Si to 1 Si", "Cl*": "Cl to 1 Si", "SiClF*": "Si to 2 Pt and 1 Si"}, "along_the_path": {"before": {"eV_against_the_top_on_the_structures_mesh": -0.04, "parting_Si2–Cl3_Å": 2.38, "bonded": "Si to 1 Pt; Cl to 1 Si"}, "top": {"eV_against_the_top_on_the_structures_mesh": 0.0, "parting_Si2–Cl3_Å": 2.68, "bonded": "Si to 1 Pt; Cl to 1 Si"}, "after": {"eV_against_the_top_on_the_structures_mesh": -0.53, "parting_Si2–Cl3_Å": 3.94, "bonded": "Si to 1 Pt and 1 Si; Cl to 1 Si"}}, "at_the_top": {"bonds_to_the_slab_Å": {"Si2–Pt(s)": [2.34], "Cl3–Si(s)": [2.17]}, "own_bonds_Å": {"F1–Si2": 1.6, "Si2–Cl3": 2.68, "Si2–Cl4": 2.06}, "bader_charge_e": -0.26, "bader_charges_e": {"F1": -0.86, "Si2": 2.01, "Cl3": -0.68, "Cl4": -0.72}, "work_function_eV": {"clean": 5.07, "with_it": 5.12}, "d_band_centre_of_the_bonded_atoms_when_clean_eV": -3.52, "largest_move_of_a_slab_atom_Å": 0.21, "wavenumbers_cm-1": "106i 45 66 83 109 125 170 184 265 303 534 841", "structure_Å": "F1 0.00 0.00 1.99; Si2 0.11 -1.50 1.44; Cl3 -2.54 -1.69 1.84; Cl4 0.54 -2.62 3.12; Pt(s) 0.64 -2.12 -0.75; Si(s) -3.30 -1.33 -0.16"}}, "run_times": ["a search for a fragment's poses with the learned potential PET-MAD (100 atoms): 677 s on 16 vCPUs (Intel Xeon).", "a search for a step's saddles with the learned potential PET-MAD (100 atoms): 671 s on 16 vCPUs (AMD EPYC).", "rev-vdW-DF2 search for a saddle and its ends in our DFT code, with the learned potential PET-MAD choosing the steps (100 atoms): 612 s on 16 vCPUs (AMD EPYC).", "rev-vdW-DF2 relaxation of a slab in our DFT code (96 atoms): 43 s on 16 vCPUs (AMD EPYC).", "rev-vdW-DF2 single point on a slab in our DFT code, with a search for lower electronic states, 3 runs (96 to 100 atoms): 25 to 469 s each on 16 vCPUs (AMD EPYC, Intel Xeon).", "r²SCAN+rVV10 single point on a slab in our DFT code, with a search for lower electronic states, 2 runs (96 to 100 atoms): 137 to 244 s each on 16 vCPUs (AMD EPYC, Intel Xeon).", "optB88-vdW single point on a slab in our DFT code, with a search for lower electronic states, 2 runs (96 to 100 atoms): 42 to 44 s each on 16 vCPUs (AMD EPYC).", "RPBE single point on a slab in our DFT code, with a search for lower electronic states, 2 runs (96 to 100 atoms): 25 to 29 s each on 16 vCPUs (AMD EPYC).", "searches for saddles and their ends with a learned potential, and not DFT (100 atoms): 22 s on one shared H100.", "rev-vdW-DF2 force constants of an adsorbate by finite differences in our DFT code (100 atoms): 1,521 s on 16 vCPUs (Intel Xeon)."]}